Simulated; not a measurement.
{"material": "amorphous SiO₂/largely crystalline HfO₂ with an oxide layer of Sc", "family": "dipole layers between amorphous silica and largely crystalline hafnia", "design": {"dopant": "Sc", "codopant": null, "share": 50}, "added_cations_1e14_per_cm2": {"Sc": 7.26}, "method": "Learned potentials made this structure. NEP89 quenched the two films, and PET-MAD relaxed them, and then, with every mass set to 25 u, melted the middle of the stack at 5000 K, held it at 3200 K for 4.5 ps, cooled it to 1400 K in 9 ps and then to 100 K, and relaxed it. r²SCAN at 500 eV (PAW, Γ point, dipole correction) then relaxed it for up to 12 steps, towards 0.12 eV/Å. Atoms tagged 0 stayed where the potentials put them, and those tagged 2 moved as one body. The undoped stacks' and crystalline oxides' values were calculated beforehand in the DFT code, with the same PAW files. A threshold shift is the vacuum step of a blank, which is the same stack with a layer of HfO₂, less this stack's.", "check_against_measurements": "This method missed its check: for six elements, differences between mean shifts were 0.32 V off, where 0.25 was allowed and predicting no change gives 0.44. That supports a large change's direction, and not its size. The other quantities are unchecked. Measured with Sc alone, in other stacks: −0.05 V for a whole film of its oxide, with fixed charge taken out (Adachi et al., ECS Transactions 11(4), 157, 2007).", "limits": "There is no silicon channel, gate metal or fixed charge, and the layer was put at the interface by hand. The potentials have no explicit long-range electrostatics. PET-MAD's energies favour large dipoles more than r²SCAN's do, so it probably exaggerates differences between layers. The slab's free faces can set its gap. The melt's height is fixed by an assumed volume for each oxide, which the added thickness mostly repeats.", "note": "This is one small glass. Its step scatters from glass to glass by 0.6 to 1.2 V, depending on the layer, so only the mean of many is a prediction. A state's shares are as the DFT code divides it among the atoms, and another division would give other shares.", "zero_of_the_shifts": "The blank only adds HfO₂ to HfO₂, which should shift nothing, yet its vacuum step lies 0.26 ± 0.05 V from that of the stack with no layer, for an unknown cause. So the zero of these shifts is unsure by about that much, and those from the blank were mostly more negative than the measured ones. This layer's mean shift is negative from the blank and positive from the stack with no layer, so the calculation doesn't show which way it moves a threshold.", "threshold_shift_of_all_cells_V": {"mean": -0.062, "standard_error": 0.065, "cells": 127, "mean_from_the_stack_with_no_layer": 0.209}, "r2SCAN": {"vacuum_step_hafnia_less_silica_eV": -0.729, "slab_gap_eV": 3.771, "highest_filled_state_shares": {"Si": 0.0, "O": 0.95, "Hf": 0.05, "Sc": 0.0}, "lowest_empty_state_shares": {"Si": 0.01, "O": 0.32, "Hf": 0.29, "Sc": 0.38}, "threshold_shift_V": -0.745, "largest_force_left_eV_per_angstrom": 0.087, "dopants": {"Sc": {"effective_coordination_number": 4.64, "oxygen_bond_angstrom": 2.06, "share_of_its_oxygens_on_Si": 0.37, "share_of_its_oxygens_on_Hf": 0.7}}, "Si_O_Si_bridges": 42, "oxygens_on_one_Si": 11, "O_O_bonds": 0}, "structure_from_the_learned_potentials": {"cell_angstrom": [10.5, 10.5, 29.0], "elements": "Si Si O O O O O Si O O Si O O O Si O O O Si O O Si Si O O O O Si O O O O Si O Si O Si O Si O O O O O Si O Si Si Si O O Si Si O O O O O O Si O O O O O Si O Si Si O Si O O O O Hf O Hf Hf Hf O O O O O O Hf Hf Hf O O O Hf Hf Hf O O O O O Hf O O O O Hf Hf O O Hf O Hf O O O Hf Hf O O O Hf Hf O O Hf O Hf Hf O Hf O Hf O O O O O O O O O O O O Sc O O Sc Sc Sc Sc O O O O O O Sc O O Sc Sc O O", "tags": "00011101010000001100100100011011000111101101111110000000010110110001011022212212211211211212211211212222111122221212121212111122212211111111222211111111111111111111", "positions_angstrom": [[7.484, 8.54, 6.427], [7.099, 0.85, 6.416], [1.597, 6.34, 6.085], [6.446, 8.98, 11.304], [6.848, 6.38, 12.416], [8.528, 0.187, 11.703], [4.735, 9.194, 9.094], [2.52, 7.309, 11.346], [6.748, 2.186, 5.549], [0.768, 0.167, 11.466], [2.865, 2.581, 6.552], [6.34, 3.605, 7.66], [8.898, 7.745, 6.474], [1.711, 3.65, 6.115], [1.023, 4.974, 6.726], [5.766, 0.5, 7.315], [2.362, 4.599, 12.889], [7.667, 3.986, 12.228], [5.43, 6.338, 6.19], [4.28, 2.982, 5.912], [6.285, 0.778, 12.671], [6.027, 9.98, 8.566], [9.657, 0.68, 8.246], [9.75, 2.617, 11.54], [5.428, 6.012, 7.806], [2.886, 7.628, 8.041], [1.308, 4.886, 8.328], [3.699, 3.776, 12.278], [1.514, 6.392, 10.488], [9.919, 5.189, 6.534], [6.601, 0.426, 9.796], [8.882, 2.498, 14.027], [6.574, 5.019, 8.442], [10.076, 2.051, 9.04], [5.82, 3.424, 6.119], [1.479, 3.085, 10.315], [6.922, 0.01, 11.372], [3.305, 10.104, 12.527], [1.106, 4.795, 13.935], [6.456, 7.503, 5.761], [3.035, 1.014, 10.334], [9.959, 4.698, 10.004], [7.07, 8.876, 7.975], [4.064, 7.007, 11.261], [6.483, 4.952, 11.705], [6.448, 4.919, 10.069], [9.087, 3.436, 12.734], [2.353, 10.429, 11.313], [9.827, 9.907, 11.076], [3.097, 2.569, 8.151], [2.08, 8.963, 5.955], [1.762, 10.338, 6.786], [2.645, 7.499, 6.437], [8.332, 1.097, 7.435], [2.472, 10.2, 8.23], [7.482, 9.965, 5.615], [10.321, 6.966, 8.485], [2.422, 8.877, 10.436], [4.007, 6.961, 5.748], [0.52, 5.797, 9.402], [1.976, 7.678, 12.756], [2.395, 1.121, 6.031], [9.637, 10.04, 9.435], [3.83, 3.516, 10.649], [0.201, 0.15, 7.115], [9.241, 6.435, 7.364], [7.943, 5.784, 8.055], [10.4, 3.122, 10.171], [3.154, 8.936, 8.963], [9.914, 8.499, 11.828], [2.882, 2.54, 9.768], [5.884, 4.93, 5.463], [5.578, 4.078, 21.521], [5.58, 7.578, 21.514], [8.105, 0.585, 21.715], [0.771, 4.35, 18.982], [8.102, 7.583, 21.712], [4.321, 0.578, 23.098], [5.075, 0.05, 19.364], [9.571, 4.081, 23.11], [2.851, 7.575, 21.705], [8.128, 1.983, 16.276], [7.027, 2.636, 19.947], [0.331, 0.591, 21.517], [7.828, 9.763, 16.038], [9.653, 3.304, 17.993], [4.323, 4.076, 23.104], [0.238, 7.286, 16.494], [2.51, 9.762, 16.207], [5.611, 2.33, 23.478], [9.223, 0.518, 18.796], [0.327, 4.078, 21.527], [9.571, 7.581, 23.099], [2.275, 2.694, 16.3], [8.06, 2.154, 18.304], [3.172, 2.324, 23.533], [1.616, 9.518, 19.836], [1.473, 0.957, 17.331], [0.363, 9.333, 23.461], [4.534, 2.056, 19.041], [1.74, 9.329, 21.994], [0.329, 7.577, 21.516], [2.855, 0.581, 21.708], [3.172, 9.326, 23.519], [7.542, 4.828, 15.529], [0.696, 0.668, 19.221], [8.089, 9.416, 17.97], [5.103, 4.576, 12.496], [8.422, 5.836, 23.532], [9.575, 0.582, 23.101], [5.582, 0.588, 21.519], [1.735, 2.328, 22.007], [1.776, 5.876, 19.856], [5.611, 9.329, 23.466], [6.645, 8.518, 14.029], [6.987, 5.831, 22.003], [5.814, 8.854, 15.766], [8.103, 4.082, 21.724], [9.279, 7.263, 14.947], [3.173, 5.831, 23.529], [5.805, 7.337, 19.321], [6.99, 9.333, 22.002], [1.302, 2.4, 19.865], [6.718, 5.666, 19.932], [5.615, 4.927, 16.402], [3.986, 9.106, 15.036], [4.32, 7.576, 23.093], [1.735, 5.826, 22.006], [8.424, 9.332, 23.53], [5.48, 3.872, 19.43], [0.362, 5.833, 23.478], [6.987, 2.332, 22.009], [4.195, 8.534, 19.43], [2.041, 8.069, 17.348], [6.781, 9.218, 19.816], [4.25, 10.3, 17.518], [4.938, 5.6, 18.201], [4.25, 3.472, 16.056], [9.674, 8.334, 17.819], [0.912, 9.046, 15.201], [8.423, 2.331, 23.537], [5.611, 5.83, 23.47], [0.363, 2.328, 23.48], [2.852, 4.077, 21.721], [9.15, 3.622, 15.823], [6.546, 8.049, 17.581], [6.591, 0.615, 18.105], [7.52, 6.622, 14.395], [0.26, 7.979, 13.59], [5.105, 1.62, 16.858], [2.325, 7.743, 19.288], [0.137, 5.627, 17.517], [0.955, 3.568, 15.074], [2.247, 3.818, 17.861], [1.094, 6.183, 14.735], [6.421, 3.441, 17.642], [3.246, 1.123, 15.494], [5.455, 7.887, 12.424], [5.668, 6.7, 15.478], [5.83, 0.634, 15.27], [4.406, 0.752, 13.707], [7.7, 0.788, 14.634], [3.684, 2.419, 13.094], [10.105, 4.658, 13.206]]}, "structure_after_r2SCAN": {"cell_angstrom": [10.5, 10.5, 29.0], "elements": "Si Si O O O O O Si O O Si O O O Si O O O Si O O Si Si O O O O Si O O O O Si O Si O Si O Si O O O O O Si O Si Si Si O O Si Si O O O O O O Si O O O O O Si O Si Si O Si O O O O Hf O Hf Hf Hf O O O O O O Hf Hf Hf O O O Hf Hf Hf O O O O O Hf O O O O Hf Hf O O Hf O Hf O O O Hf Hf O O O Hf Hf O O Hf O Hf Hf O Hf O Hf O O O O O O O O O O O O Sc O O Sc Sc Sc Sc O O O O O O Sc O O Sc Sc O O", "tags": "00011101010000001100100100011011000111101101111110000000010110110001011022212212211211211212211211212222111122221212121212111122212211111111222211111111111111111111", "positions_angstrom": [[7.484, 8.54, 6.427], [7.099, 0.85, 6.416], [1.597, 6.34, 6.085], [6.535, 8.895, 11.211], [6.863, 6.303, 12.354], [8.553, 0.12, 11.709], [4.735, 9.194, 9.094], [2.538, 7.29, 11.318], [6.748, 2.186, 5.549], [0.769, 0.144, 11.459], [2.865, 2.581, 6.552], [6.34, 3.605, 7.66], [8.898, 7.745, 6.474], [1.711, 3.65, 6.115], [1.023, 4.974, 6.726], [5.766, 0.5, 7.315], [2.336, 4.505, 12.821], [7.622, 3.878, 12.201], [5.43, 6.338, 6.19], [4.28, 2.982, 5.912], [6.29, 0.668, 12.627], [6.027, 9.98, 8.566], [9.657, 0.68, 8.246], [9.744, 2.565, 11.508], [5.428, 6.012, 7.806], [2.886, 7.628, 8.041], [1.308, 4.886, 8.328], [3.694, 3.716, 12.244], [1.509, 6.376, 10.487], [9.919, 5.189, 6.534], [6.615, 0.417, 9.789], [8.876, 2.394, 13.972], [6.574, 5.019, 8.442], [10.076, 2.051, 9.04], [5.82, 3.424, 6.119], [1.486, 3.069, 10.313], [6.958, -0.065, 11.336], [3.325, 10.036, 12.471], [1.081, 4.676, 13.867], [6.456, 7.503, 5.761], [3.026, 0.99, 10.319], [9.963, 4.689, 10.008], [7.07, 8.876, 7.975], [4.077, 6.996, 11.165], [6.467, 4.878, 11.682], [6.437, 4.868, 10.053], [9.054, 3.354, 12.702], [2.349, 10.4, 11.293], [9.848, 9.864, 11.052], [3.097, 2.569, 8.151], [2.08, 8.963, 5.955], [1.762, 10.338, 6.786], [2.645, 7.499, 6.437], [8.332, 1.097, 7.435], [2.472, 10.2, 8.23], [7.482, 9.965, 5.615], [10.321, 6.966, 8.485], [2.4, 8.857, 10.417], [4.007, 6.961, 5.748], [0.513, 5.792, 9.401], [2.031, 7.626, 12.746], [2.395, 1.121, 6.031], [9.638, 10.032, 9.42], [3.85, 3.479, 10.619], [0.201, 0.15, 7.115], [9.241, 6.435, 7.364], [7.943, 5.784, 8.055], [10.407, 3.114, 10.168], [3.154, 8.936, 8.963], [9.963, 8.437, 11.755], [2.882, 2.516, 9.759], [5.884, 4.93, 5.463], [5.546, 3.87, 21.37], [5.548, 7.371, 21.364], [8.073, 0.377, 21.565], [0.739, 4.146, 18.866], [8.07, 7.375, 21.562], [4.289, 0.37, 22.948], [5.072, -0.154, 19.23], [9.539, 3.873, 22.96], [2.819, 7.367, 21.555], [8.121, 1.847, 16.176], [6.974, 2.439, 19.806], [0.298, 0.383, 21.366], [7.851, 9.619, 15.946], [9.62, 3.121, 17.91], [4.29, 3.868, 22.953], [0.233, 7.103, 16.404], [2.502, 9.592, 16.1], [5.579, 2.122, 23.328], [9.202, 0.336, 18.662], [0.295, 3.871, 21.377], [9.539, 7.374, 22.948], [2.25, 2.523, 16.179], [8.028, 1.962, 18.183], [3.14, 2.116, 23.382], [1.608, 9.321, 19.687], [1.461, 0.766, 17.204], [0.331, 9.125, 23.311], [4.501, 1.849, 18.893], [1.707, 9.121, 21.843], [0.297, 7.369, 21.366], [2.823, 0.374, 21.557], [3.14, 9.118, 23.369], [7.534, 4.7, 15.453], [0.67, 0.464, 19.086], [8.097, 9.225, 17.862], [5.079, 4.547, 12.481], [8.389, 5.629, 23.381], [9.542, 0.374, 22.951], [5.55, 0.381, 21.368], [1.703, 2.121, 21.856], [1.747, 5.676, 19.711], [5.578, 9.122, 23.315], [6.641, 8.405, 13.954], [6.955, 5.623, 21.853], [5.787, 8.722, 15.685], [8.07, 3.874, 21.574], [9.284, 7.133, 14.864], [3.14, 5.623, 23.379], [5.8, 7.14, 19.181], [6.958, 9.125, 21.852], [1.27, 2.193, 19.722], [6.703, 5.457, 19.78], [5.581, 4.768, 16.273], [3.976, 8.941, 14.926], [4.288, 7.368, 22.943], [1.703, 5.618, 21.856], [8.392, 9.124, 23.38], [5.441, 3.686, 19.288], [0.329, 5.625, 23.327], [6.955, 2.124, 21.858], [4.191, 8.327, 19.275], [2.031, 7.876, 17.215], [6.776, 9.018, 19.68], [4.265, 10.084, 17.373], [4.9, 5.427, 18.072], [4.21, 3.318, 15.936], [9.675, 8.134, 17.748], [0.883, 8.93, 15.102], [8.391, 2.123, 23.387], [5.579, 5.622, 23.32], [0.331, 2.12, 23.33], [2.819, 3.87, 21.57], [9.145, 3.513, 15.779], [6.557, 7.864, 17.452], [6.575, 0.427, 17.981], [7.515, 6.499, 14.338], [0.266, 7.855, 13.519], [5.068, 1.462, 16.764], [2.321, 7.542, 19.154], [0.083, 5.402, 17.35], [0.939, 3.433, 14.973], [2.218, 3.618, 17.751], [1.111, 6.063, 14.658], [6.372, 3.254, 17.503], [3.258, 0.962, 15.399], [5.496, 7.833, 12.336], [5.655, 6.557, 15.378], [5.837, 0.484, 15.191], [4.427, 0.67, 13.647], [7.71, 0.65, 14.57], [3.705, 2.348, 13.036], [10.063, 4.587, 13.168]]}, "run_times": ["melt and quench of 2 cells with the learned potential PET-MAD, 64 runs (164 atoms): 3,988 to 5,623 s each on 4 vCPUs (AMD EPYC).", "r²SCAN relaxation, 127 runs (164 atoms): 100 to 1,087 s each on 16 vCPUs (AMD EPYC, Intel Xeon).", "HSE06 single point, 4 runs (164 atoms): 388 to 533 s each on 16 vCPUs (AMD EPYC)."]}